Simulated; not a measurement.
{"formula": "HfMnGe", "space_group": "I4/mmm", "property": "magnetocrystalline anisotropy and orbital moments", "method": {"name": "r²SCAN with spin–orbit coupling, in the projected form, by second variation, summed by tetrahedra, without the spins' canting", "program": "dft", "known_error": "On 20 ferromagnetic metals in our tests, given their measured structures and orders, it had the measured easy direction for 16 and the anisotropy constant within a factor of two for 10, but another order can reverse its sign. r²SCAN has no unique form for spins that can tilt. On 60 random magnets with small cells, in the DFT code but with smearing, older PAW data and coarser k-meshes, the spin–orbit part in its multicollinear form, which we trust less, differed from the projected form's by a median of 21%, and had the other sign for 6."}, "notes": ["These values belong to the calculated collinear order, which may well not be the real one, and another order would have others.", "In the calculated order, spins are opposed in all of the Mn–Mn pairs at 2.69 Å and in none at 3.80 Å. The real crystal's pattern can be another.", "With so heavy an element, second variation can be a third off a self-consistent result.", "The anisotropy is for 0 K, and includes the dipolar energy. We haven't tested the orbital moments against measurements.", "The remaining notes are on the crystal's structure and ground state.", "r²SCAN can give a metal moments that are too large, or that the real one lacks, and can choose the wrong order.", "r²SCAN's large moments on Mn made several metals' volumes over 5% too large in our tests."], "values": {"anisotropy_constant_MJ_per_m3": 3.07, "anisotropy_energy_meV_per_magnetic_atom": 0.97, "easy_axis": "c", "direction_is_clear_of_the_k_point_error": true, "orbital_moments_μB": {"spins along c": {"Mn": -0.005}, "spins along a": {"Mn": 0.006}}}, "structure": {"cell": {"a": 3.798, "c": 13.96}, "sites": [["Hf", "4e", 0, 0, 0.173], ["Mn", "4c", 0, 0.5, 0], ["Ge", "4e", 0, 0, 0.371]], "relaxed_in": "r²SCAN", "starting_structure": "a calculated one from the Alexandria database"}, "ground_state": {"method": "r²SCAN", "program": "dft", "energy_above_hull_meV_per_atom": 57, "magnetic_order": "antiferromagnetic"}, "notes_on_the_results": {"notes": ["Spin–orbit coupling is added to the collinear state by second variation. In r²SCAN the spin moments within atomic spheres are Mn ±3.52 μB.", "The easy axis is c. Spins at right angles to it, along a, cost 0.97 meV per magnetic atom more, so K = 3.07 MJ/m³, to within about 0.06 from the k-points and how they are summed.", "In meV per magnetic atom, the energy along a less that along c is made of +0.86 from spin–orbit coupling in second variation with smearing, +0.04 from removing the smearing and +0.07 from the dipolar fields between the atoms (without a sample's shape). Half the change in each element's spin–orbit energy is Hf +0.63, Mn +0.16, Ge +0.07. That splits what two elements cause together equally between them, and would add up to the first part if second order were exact.", "Orbital moments are means over a site's atoms, projected on orthogonalised (Löwdin) atomic orbitals, in second variation, and positive where parallel to the atom's spin.", "The dipolar part is summed over the spin density of the run without spin–orbit coupling. It leaves out each atom's field on itself, taking an atom to be all the points that lie nearest to it.", "In its projected form, r²SCAN sees the spin density only along the direction that is being tested, so a tilt of the spins away from that direction has no exchange field. Symmetry lets the spins cant when they lie along some of these directions. The projected form leaves out the energy of that canting, which can exceed the whole anisotropy, and reverse its sign.", "The finest k-mesh has 4,096 points. The directions' energies are summed on it by tetrahedra, which have no smearing but converge more slowly with the k-mesh. The density, the spin and orbital moments and the elements' shares have a Gaussian smearing of 0.1 eV. The PAW data and the cutoff, of 528 eV, are the defaults of the DFT code.", "The remaining notes are on the crystal's structure and ground state.", "The crystal lies 57 meV per atom above another structure of this formula, one from the Materials Project in space group P-62m."]}, "run_times": {"this_property": ["r²SCAN single point (6 atoms, 512 k-points, spin-polarised): 46 s on 4 vCPUs (Intel Xeon).", "NumPy and SciPy, dipolar sum over the spin density: 5 s on 4 vCPUs (Intel Xeon).", "r²SCAN single point with force-theorem magnetic anisotropy, continued from the converged state, 2 runs (6 atoms, 512 k-points, spin-polarised): 2.0 min and 7.1 min (4,096-point k-mesh for the non-self-consistent bands) on 4 vCPUs (Intel Xeon).", "Together these used 40 vCPU-minutes."]}}